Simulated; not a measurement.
{"formula": "Ti3Ni2Ru", "space_group": "P4/mmm", "property": "electric field gradients and quadrupole couplings", "method": {"name": "r²SCAN", "program": "dft", "known_error": "In our tests on 74 crystals, none a known magnet or with a U, 83 quadrupole couplings lay typically 10% from the measured ones, but small ones can be far off, and in four salts with nearly degenerate d orbitals Fe's Mössbauer splittings were mostly 1.6 to 3 times too large."}, "notes": ["The gradients are those of the magnetic state, whose order, uneven filling of the orbitals or slight distortion can give a site a gradient or an asymmetry that the structure's symmetry forbids. An NQR line leaves out the hyperfine field of that order, which would split it."], "caution": "Some of these results are doubtful; see the notes after them.", "values": {"sites": null}, "structure": {"cell": {"a": 3.055, "c": 8.836}, "sites": [["Ti", "1a", 0, 0, 0], ["Ti", "2g", 0, 0, 0.3286], ["Ni", "2h", 0.5, 0.5, 0.1625], ["Ru", "1d", 0.5, 0.5, 0.5]], "relaxed_in": "r²SCAN", "starting_structure": "a calculated one from the Alexandria database"}, "ground_state": {"method": "r²SCAN", "program": "dft", "energy_above_hull_meV_per_atom": 58, "magnetic_order": "antiferromagnetic", "kind_of_order_is_decided_in_this_method": false}, "notes_on_the_results": {"notes": ["The gradients are for atoms at rest. Vzz is the tensor's principal value of largest size, in 10²¹ V/m², and η its asymmetry. C_Q is the size of eQVzz/h, for ⁴⁹Ti, which has spin 7/2 and Q = +247 mb (Stone, IAEA, INDC(NDS)-0833, 2021). A site's number counts its element's sites in the structure's order. None is given as a value, since a gradient at Ti didn't settle.", "At Ti1, Vzz = −0.51 along c (towards a neighbouring Ti) and η = 0, so ⁴⁹Ti has C_Q = 3.07 MHz and its highest NQR line at 0.657 MHz. A coarser mesh of k-points changes it by 16%.", "The gradient at Ti2 didn't settle, since its Vzz of about −0.11 changes by 0.04 on a coarser mesh of k-points.", "Vzz at other sites: Ni −0.52, Ru +1.87.", "At another element's site that isn't called unsure, a coarser mesh of k-points may change the gradient by up to a quarter, or by 0.04 × 10²¹ V/m² where it is small.", "The remaining notes are on the crystal's structure and ground state.", "The magnetic order is undecided, since the lowest states are too close to rank with confidence. Only some starts reach its moments, and DFT often gives such a metal moments that the real one lacks, so this one's may not be real."]}, "run_times": {"this_property": ["r²SCAN single point with electric field gradients, 2 runs (12 atoms, spin-polarised): 38 s (512 k-points) and 59 s (1,156 k-points) on 16 vCPUs (AMD EPYC)."]}}